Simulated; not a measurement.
{"formula": "ZnP2", "space_group": "P2_1/c", "property": "point defect", "of": {"defect": "Se on P's site", "site": ["P", "4e", 0.3756, 0.573, 0.7165]}, "method": {"name": "r²SCAN supercell at one k-point, searched from several starting structures in PBEsol, corrected for its size, and set against HSE06's band edges, with the energies of the states that are stable or nearly so from a larger supercell of 96 atoms", "program": "VASP 6.6.1, with our DFT code for the band edges and the permittivity, and pydefect 0.10.1 for the correction", "known_error": "Twenty donors' levels were 0.15 eV from measured ones on average, but the seven deeper than 0.1 eV were 0.4 off and the worst 1.4; formation energies were 0.5 eV off for Schottky and Frenkel pairs, nearly all in halides, and a like calculation of neutral oxygen vacancies was 0.8 eV off; those tests had no larger supercell."}, "notes": ["Only the nearest neighbours are listed, so longer bonds may be left out. An element's sites are numbered in the order in which the structure lists them."], "caution": "Some of these results are doubtful; see the notes after them.", "structure": {"cell": {"a": 8.811, "b": 7.264, "c": 7.533, "beta": 102.34}, "sites": [["Zn", "4e", 0.082, 0.2471, 0.3945], ["Zn", "4e", 0.3923, 0.5962, 0.2243], ["P", "4e", 0.0766, 0.744, 0.8948], ["P", "4e", 0.2351, 0.5191, 0.44], ["P", "4e", 0.242, 0.5157, 0.9282], ["P", "4e", 0.3756, 0.573, 0.7165]], "relaxed_in": "r²SCAN", "starting_structure": "a calculated one from the Materials Project"}, "values": {"host_band_gap_eV": 1.45, "stable_charges": [1, 0, -1], "transition_levels": [{"charges": "+1/0", "above_valence_band_eV": 0.65, "below_conduction_band_eV": 0.8}, {"charges": "0/-1", "above_valence_band_eV": 1.04, "below_conduction_band_eV": 0.4}], "formation_energy_with_fermi_level_at_valence_band_top_eV": {"+1": 0.91, "0": 1.56, "-1": 2.6}, "formation_energy_with_fermi_level_in_mid_gap_eV": 1.56, "growth_for_these_energies": {"favours_the_defect": "most", "chemical_potentials_from_elements_at_0_K_eV": {"Se": -0.71, "P": 0.0}, "in_equilibrium_with": ["elemental P", "solid ZnSe from the Materials Project"]}, "unpaired_electrons": {"+1": 0, "0": 1, "-1": 0}, "capture_of_a_carrier": {"charge_before": 1, "captures": "electron", "zero_phonon_line_eV": 0.8, "relaxation_energy_eV": 0.23, "mean_phonon_energy_meV": 29, "huang_rhys_factor": 8.0, "classical_barrier_to_nonradiative_capture_eV": 0.35, "emission_peak_if_radiative_eV": 0.57, "emission_width_at_300_K_eV": 0.27}}, "ground_state": {"method": "r²SCAN", "program": "our DFT code", "energy_above_hull_meV_per_atom": 0, "magnetic_order": "none"}, "notes_on_the_results": {"notes": ["Charges from +1 to −1 were calculated, in a supercell of 48 atoms whose images lie 10.3 Å apart. There, at one mean-value k-point, away from Γ, VASP relaxed 41 defect structures with PBEsol, and then, with r²SCAN, the best at each charge that the defect held. A relaxation stops, often at its first step in the second functional, once it is predicted to gain under 4 meV more in the first or 8 meV in the second, and that gain is counted. One that runs out of steps may have up to 50 meV left. The size correction (after Kumagai and Oba) uses a static permittivity of 9.7 to 10.9 by axis. Each of three sites of P had its own search through the charges. The numbers here are for the site P4, on which the defect costs least in r²SCAN, to within 0.05 eV, at a charge of 0. Of the four sites that P has, only three were calculated.", "Aligned by the mean electrostatic potential, HSE06's valence-band top lies 0.29 eV below r²SCAN's, and its conduction-band bottom 0.17 eV above r²SCAN's, whose gap is 0.98 eV with the supercell's settings. Unless it is said below, a deep level stays put while those edges move, so its depth changes by that edge's shift.", "With r²SCAN, VASP also relaxed the states that are stable or nearly so in a larger supercell, of 96 atoms whose images lie 12.6 Å apart, and corrected them likewise. That changed their energies by 0.00 eV at +1, −0.01 eV at 0 and +0.01 eV at −1. The results include those changes, while the structures, the relaxation that follows a capture and any other state's energy are the first cell's. Counting from the valence-band top, the first cell alone gave (+1/0) at 0.66 eV; (0/−1) at 1.02 eV.", "At a charge of +1, it has 2 P at 2.36 Å and 2 Zn at 2.51 to 2.60 Å, where P had 2 P at 2.22 Å and 2 Zn at 2.35 to 2.41 Å. At a charge of 0, with one unpaired electron and 69% of the atoms' spin on two P and one Se, it has 2 P at 2.42 to 2.47 Å and 2 Zn at 2.47 to 2.56 Å, where P had 2 P at 2.22 Å and 2 Zn at 2.35 to 2.41 Å. At a charge of −1, it has 2 Zn at 2.45 to 2.53 Å and 2 P at 2.48 to 2.54 Å, where P had 2 P at 2.22 Å and 2 Zn at 2.35 to 2.41 Å, and lies 0.3 Å off the site.", "At a charge of +1 the defect can capture an electron from the conduction-band bottom, which frees 0.80 eV. The atoms then move, by 2.6 amu^½ Å in mass-weighted distance, and give 0.23 eV to phonons, so the emission peaks at 0.57 eV. By the forces that set off that motion, the phonons' mean energy is 29 meV, and so the Huang–Rhys factor is 8.0. That makes the band 0.19 eV wide at half its height in the cold, and 0.27 eV at 300 K. The two states' parabolas cross 0.35 eV up, which is the classical barrier to capture without light. Any error in HSE06's gap passes into these energies. Stiff modes rule the phonons' mean energy, so the Huang–Rhys factor is a lower bound. In our tests in GaN, this method's emission peaks were 0.15 to 0.9 eV too low.", "The levels on the other sites are only for information, and are from r²SCAN's energies in the first supercell, counted from HSE06's valence-band top. On P1 it costs 0.05 eV more in mid-gap, and has (+1/−1) at 1.01 eV. On P3 it costs 0.06 eV more in mid-gap, and has (+1/0) at 0.81 eV; (0/−1) at 1.36 eV.", "Another form of this crystal is 1 meV per atom lower, so this one may be unstable to a distortion that this supercell can't hold.", "The remaining notes are on the crystal's structure and ground state.", "At its size, the gap in r²SCAN is typically 20 to 40% too narrow, by our tests, and can be under half the real one."]}, "run_times": {"this_property": ["Our DFT code, r²SCAN single point (24 atoms, 24 k-points): 12 s on 4 vCPUs (AMD EPYC).", "Our DFT code, HSE06 single point with band energies (24 atoms, 36 k-points, bands at 2 k-points): 2.0 min on 32 vCPUs (AMD EPYC).", "Our DFT code, r²SCAN single point with band energies (24 atoms, 40 k-points, bands at 4 k-points): 10 s on 16 vCPUs (AMD EPYC).", "Our DFT code, r²SCAN DFPT Γ-point phonons, permittivity and Born charges with their ground state (24 atoms, 54 k-points, 250-point k-mesh for the density and further k-points of its own for the field's response): 8.6 min on 16 vCPUs (AMD EPYC).", "pydefect, finite-size charge corrections, 41 runs: 2 to 3 s each on 4 vCPUs, summing to 93 s.", "Its runs, timed or not, include those on the perfect crystal, and any on an element, but not those behind its hull of competing phases."]}}